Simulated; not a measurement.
{"formula": "HgSb2F12", "space_group": "P-1", "property": "relaxed structure and formation energy", "method": {"name": "r²SCAN+rVV10", "program": "our DFT code", "known_error": "On layered crystals in our tests, it missed measured formation enthalpies by 0.08 eV per atom and volumes by 1.9% on average; but in 131 F-rich crystals, r²SCAN+rVV10, mostly without a U, made every volume smaller than the measured one, by 6% on average. Its competing phases and elements may have used any of our builds. Put on one zero, their energies agreed within 0.13 meV per atom in nine of ten, but about one magnetic run in fifty ended in another state."}, "notes": ["A learned potential took the relaxation's first steps, and DFT finished it. No distortion of lower symmetry was looked for, except any that an order of spins or orbitals brings, so the crystal may be unstable against one.", "The values with spin–orbit coupling rest on a further run, with no atom moved. All the others leave it out. In our tests on six compounds, our DFT code and VASP differed by 0.01 eV per atom on average in the coupling's effect on the formation energy.", "The hull is built from a list of measured and predicted phases of these elements, in the same method. Most of those were relaxed by a learned potential and then loosely by DFT, which in a few left the potential's cell as it was.", "A label such as F1 counts that element's sites, in the structure's order.", "Our list of phases has no other structure of this formula, so none was compared.", "The gap of a halide in r²SCAN+rVV10 is typically 25 to 35% too narrow, by our tests."], "structure": {"cell": {"a": 5.044, "b": 5.473, "c": 8.618, "alpha": 103.39, "beta": 91.65, "gamma": 113.85}, "sites": [["Hg", "1a", 0, 0, 0], ["Sb", "2i", 0.2473, 0.4754, 0.726], ["F", "2i", 0.1491, 0.7485, 0.2774], ["F", "2i", 0.1897, 0.7218, 0.627], ["F", "2i", 0.23, 0.711, 0.9305], ["F", "2i", 0.3023, 0.2534, 0.5439], ["F", "2i", 0.3249, 0.2648, 0.8604], ["F", "2i", 0.3373, 0.2963, 0.224]], "relaxed_in": "r²SCAN+rVV10", "before_relaxation": {"source": "a guess, made by putting other elements into another crystal's structure, and relaxing or resizing it with learned potentials", "space_group": "P-1", "cell": {"a": 5.175, "b": 5.76, "c": 8.879, "alpha": 105.23, "beta": 90.29, "gamma": 115.85}, "sites": [["Hg", "1a", 0, 0, 0], ["Sb", "2i", 0.2267, 0.4804, 0.7346], ["F", "2i", 0.1708, 0.7419, 0.2779], ["F", "2i", 0.1823, 0.7209, 0.6432], ["F", "2i", 0.209, 0.7099, 0.938], ["F", "2i", 0.2873, 0.2701, 0.5538], ["F", "2i", 0.2938, 0.2757, 0.8611], ["F", "2i", 0.3584, 0.2874, 0.212]]}}, "values": {"formation_energy_eV_per_atom": -2.336, "energy_above_hull_meV_per_atom": 0, "cohesive_energy_eV_per_atom": 3.47, "band_gap_eV": 3.76, "gap_is_direct": false, "least_direct_gap_eV": 3.81, "density_g_per_cm3": 5.32, "volume_Å3_per_atom": 13.98, "magnetic_order": "none", "formation_energy_with_spin_orbit_eV_per_atom": -2.325, "band_gap_with_spin_orbit_eV": 3.67, "least_direct_gap_with_spin_orbit_eV": 3.67, "dimensions_of_bonding": 2, "is_polar": false, "nearest_neighbours_Å": {"Sb–F": 1.85, "Hg–F": 2.29}, "neighbours": {"Hg": "6 F (2 at 2.29, 2 at 2.30 and 2 at 2.32 Å) [HgF₆ octahedron, angles 84 to 96°]", "Sb": "6 F at 1.85 to 1.95 Å [SbF₆ octahedron, angles 84 to 97°]", "F1, F2 and F4": "1 Sb at 1.85 to 1.87 Å", "F3, F5 and F6": "1 Sb at 1.93 to 1.95 Å and 1 Hg at 2.29 to 2.32 Å (Sb–F–Hg 126 to 138°)"}, "shortest_distances_of_other_pairs_Å": {"Hg–Sb": 3.78}, "lowest_mixture_of_other_formulas": [{"formula": "HgSbF7", "space_group": "P2_1/c", "share_of_atoms": 0.6, "formation_energy_eV_per_atom": -2.23, "structure_is_by_analogy": true}, {"formula": "SbF5", "space_group": "I4/m", "share_of_atoms": 0.4, "formation_energy_eV_per_atom": -2.438, "structure_is_by_analogy": true}], "energy_above_that_mixture_meV_per_atom": -23}, "notes_on_the_results": {"notes": ["Through its 6 F, Hg shares corners with 6 Sb. Through its 6 F, Sb shares corners with 3 Hg.", "The strongest bonds, judged by their lengths, form layers, and the shortest contact between those is F–F at 2.81 Å.", "The formation energy is relative to solid Hg, rhombohedral Sb and F₂ molecules.", "No moments survive from a start with parallel spins.", "The band gap is indirect, from the zone-boundary point k = (0, 0.5, 0) to Γ. The least direct gap lies at Γ. Here k is in the reciprocal axes of the conventional cell."]}, "run_times": {"relaxation_and_ground_state": ["The learned potential PET-MAD, first guess at the structure, which DFT may not use (15 atoms): 21 s on 4 vCPUs (AMD EPYC).", "Our DFT code, r²SCAN+rVV10 single point (15 atoms, 48 k-points, spin-polarised): 4 s on 16 vCPUs (AMD EPYC).", "Our DFT code, r²SCAN+rVV10 single point (15 atoms, 32 k-points): 10 s on 4 vCPUs (Intel Xeon).", "Our DFT code, r²SCAN+rVV10 relaxation, 2 runs (15 atoms): 12 s (48 k-points, 9 steps) and 14 s (216 k-points, 2 steps) on 16 vCPUs (Intel Xeon).", "Our DFT code, r²SCAN+rVV10 single point with band energies, 2 runs (15 atoms, 48 k-points): 6 s (bands at 29 k-points) and 8 s (bands at 189 k-points) on 16 vCPUs (AMD EPYC).", "Our DFT code, r²SCAN+rVV10+SOC single point with band energies (15 atoms, 32 k-points, bands at 14 k-points): 8 s on 16 vCPUs (AMD EPYC).", "Together these used 16 vCPU-minutes."]}}